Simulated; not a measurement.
{"formula": "Ag2Zn(CO3)2", "space_group": "C2/m", "property": "electric field gradients and quadrupole couplings", "method": {"name": "r²SCAN", "program": "dft", "known_error": "In our tests on 74 crystals, 83 quadrupole couplings of various elements lay typically 10% from the measured ones, and within 25% four times in five, though small ones can be far off."}, "notes": ["The gradients are for atoms at rest. Vzz is the tensor's principal value of largest size. A coupling is the size of eQVzz/h, for the isotope's tabulated quadrupole moment Q (Stone, IAEA, INDC(NDS)-0833, 2021). A site's number counts its element's sites in the structure's order.", "The remaining notes are on the crystal's structure and ground state.", "r²SCAN puts Cu's and Ag's filled d levels too high, so such a compound's gap is typically 0.8 to 1.5 eV too narrow, and can close."], "caution": "Some of these results are doubtful; see the notes after them.", "values": {"sites": {"Ag": {"Vzz_1e21_V_per_m2": 5.67, "asymmetry": 0.05}, "Zn": {"Vzz_1e21_V_per_m2": 3.46, "asymmetry": 0.03, "Vzz_axis": "towards a neighbouring O", "isotope": "67Zn", "quadrupole_coupling_size_MHz": 10.2, "highest_NQR_line_MHz": 3.06}, "C": {"Vzz_1e21_V_per_m2": 2.84, "asymmetry": 0.14}, "O1": {"Vzz_1e21_V_per_m2": -12.9, "asymmetry": 0.92, "isotope": "17O", "quadrupole_coupling_size_MHz": 7.99, "highest_NQR_line_MHz": 2.14}, "O2": {"Vzz_1e21_V_per_m2": 12.5, "asymmetry": 0.95, "isotope": "17O", "quadrupole_coupling_size_MHz": 7.72, "highest_NQR_line_MHz": 2.06}}}, "structure": {"cell": {"a": 8.731, "b": 5.04, "c": 6.39, "beta": 119.42}, "sites": [["Ag", "4i", 0.1896, 0, 0.6374], ["Zn", "2a", 0, 0, 0], ["C", "4i", 0.4354, 0, 0.2215], ["O", "4i", 0.2798, 0, 0.1867], ["O", "8j", 0.0205, 0.2801, 0.2477]], "relaxed_in": "r²SCAN", "starting_structure": "a calculated one from the Alexandria database"}, "ground_state": {"method": "r²SCAN", "program": "dft", "energy_above_hull_meV_per_atom": 73, "magnetic_order": "none"}, "notes_on_the_results": {"notes": ["Where the asymmetry is near 1, Vzz's sign and axis say little."]}, "run_times": {"this_property": ["r²SCAN single point with electric field gradients (11 atoms, 300 k-points): 16 s on 4 vCPUs (AMD EPYC)."]}}